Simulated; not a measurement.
{"material": "amorphous Hf₀.₈Be₀.₂O₁.₈ on 4H-SiC", "family": "amorphous insulators on GaN and silicon carbide", "design": {"channel": "4H-SiC", "host": "Hf", "guest": "Be", "share": 0.2, "nitrogen": 0}, "what": "band alignment of amorphous Hf₀.₈Be₀.₂O₁.₈ on 4H-SiC(0001)", "method": "The line-up is the mean of 10 stacks in r²SCAN, and the insulator's edges are the median of 6 vibrating cells in dielectric-dependent PBE0. All were quenched with the learned potential PET-MAD. The channel's edges are HSE06's, with spin–orbit coupling. The code is our DFT code, but for the channel's lattice and spin–orbit shift and the permittivity, which are VASP's. The interfaces are abrupt, with no interlayer. A stack has a gap if r²SCAN gives it over 0.3 eV at its one k-point. The others are averaged in, and the barriers are unsound if they are the majority. The optical permittivity is from r²SCAN in VASP.", "check_against_measurements": {"summary": "Barriers for holes were compared with 18 photoemission values from three groups, mostly of simple oxides on GaN. A change of insulator within one group's values was 0.63 eV off, against 1.03 eV for predicting no change, but among the metal oxides alone it was hardly better than predicting no change. Barriers for electrons failed the same check (1.6 eV off, no better than no change), and oxynitrides, the interface's own dipole and the other properties are unchecked.", "properties": {"barrier for holes": {"bar": "missed, with an error in a change of 0.63 eV, where 0.5 was allowed and predicting no change gives 1.03", "least_change_taken_as_resolved": "0.65 eV"}}, "failed": {"barrier for electrons": "an error in a change of 1.63 eV, against a bar of 0.50 and 1.60 for predicting no change"}}, "caveats": ["The hybrid's gaps of these glasses can miss those of real films by about 2 eV either way. Silica's is 9.9 eV against a measured 8.9 (Afanas'ev and Stesmans, 2000), and MgO's barriers on GaN are 2.3 eV for holes and 0.1 for electrons, against a measured 1.2 and 2.8 (Supardan and colleagues, 2019)."], "caution": "Some of these results are doubtful; see the notes after them.", "against_photoemission": "This very pair wasn't compared. In the check's HfO₂ on 4H-SiC, the insulator's conduction edge over the channel's valence edge is 0.23 eV above one group's measured value, and the barrier for holes is 0.57 eV above one group's measured value. This design may miss by another amount.", "percent_of_stacks_with_a_gap": 100.0, "channel_gap_ev": 3.137, "values": {"electron_barrier_ev": 1.034, "hole_barrier_ev": 2.092, "insulator_gap_ev": 6.262, "density_g_cm3": 8.361, "optical_permittivity": 3.982}, "standard_errors_of_sampling": {"electron_barrier_ev": 0.086, "hole_barrier_ev": 0.095, "insulator_gap_ev": 0.077, "density_g_cm3": 0.062, "optical_permittivity": 0.046}, "definitions": "The barrier for holes is the channel's valence edge less the insulator's, and that for electrons is the insulator's conduction edge less the channel's. By our own rule, the glass's valence edge passes over one filled level for every 20 anions, which in oxides usually puts it 0.2 to 0.7 eV under the highest, and with nitrogen can put it further. Its conduction edge passes over up to as many empty levels that are spread over fewer than ten atoms.", "notes_on_the_results": {"known_limit": "Against 12 measured cases on GaN and SiC, ten of this method's conduction edges were within about 0.8 eV, as often high as low. MgO's was about 3 eV too low, and that of an oxide of Al and Ti 1.5 eV too high. So a change in the barrier for electrons between insulators was no better than predicting none. "}, "run_times": ["r²SCAN and HSE06 on the channel's crystal in our DFT code (8 atoms): 8 s on 16 vCPUs (Intel Xeon).", "melt, quench and vibrations of the glass with PET-MAD, 6 runs (98 atoms): 2,570 to 3,251 s each on 4 vCPUs (AMD EPYC).", "r²SCAN relaxation of the glass in our DFT code, 6 runs (98 atoms): 114 to 414 s each on 16 vCPUs (AMD EPYC, Intel Xeon).", "levels of the glass in our DFT code, once with HSE06 and twice with dielectric-dependent PBE0, 6 runs (98 atoms): 385 to 1,327 s each on 16 vCPUs (AMD EPYC, Intel Xeon).", "melt and quench of the insulator on the channel with PET-MAD, 10 runs (278 atoms): 1,221 to 2,126 s each on 16 vCPUs (AMD EPYC).", "r²SCAN relaxation of the stack in our DFT code, 10 runs (374 atoms): 229 to 441 s each on 16 vCPUs (AMD EPYC, Intel Xeon)."]}